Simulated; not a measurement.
{"what": "Decomposition of N2O in the gas", "formula": "N2O", "about": "The first step by which one uncharged molecule falls into two, in the gas, which competes with atomic layer deposition. Routes of several steps, chains of radicals, reactions between molecules and those on surfaces weren't searched, and any of them can be far faster. The molecule is a precursor, a co-reactant or a possible by-product of a cycle that deposits a conductor, and may never have been made. Formulas show which atoms are joined, and no multiple bonds.", "method": {"program": "The DFT code, in Gaussian basis sets, with all electrons and scalar relativity (X2C), but for the values that are marked as in plane waves.", "search": "The learned potential OrbMol-v2 searched each species' shapes, conformers and spins. It also ranked the breaking of every bond outside a ring, and the usual eliminations, in which an atom or group moves through a ring of up to six to another that then leaves. It sought the saddles of up to six with low products. DFT followed the loss of each ligand from a metal, and what the potential found likeliest of the rest. Retro-ene steps, those that break two bonds of a ring, and most within one alkyl group weren't searched.", "structures": "The lowest few forms of each low spin, and the saddles, were relaxed in PBE0-D3(BJ), which also gave the harmonic vibrations. That used x2c-TZVPPall on C and H, and the energies' basis on other atoms.", "energies": "Single points on those structures, each with a search for lower electronic states, in x2c-TZVPPall (quadruple zeta from K on) with added diffuse functions, and with no counterpoise correction. Open shells are unrestricted, and so is a singlet where that lowers it. Each species has the spin that is lowest in ωB97M-V, which is the main method, and a saddle has the molecule's. ωB97M(2) is a double hybrid, which can fail badly for a partly filled d shell.", "CCSD(T)": "On restricted Hartree–Fock orbitals, in x2c-TZVPPall, plus MP2's change on going to x2c-QZVPPall with added diffuse functions. Hf to Hg instead have cc-pwCVTZ-PP and cc-pwCVQZ-PP, with core potentials. The valence is correlated, with any shells just under it. It isn't extrapolated to a complete basis.", "plane_waves": "Four functionals that are used on metals' surfaces are shown for comparison, and enter no rate. They are PAW single points on the same structures and spins, with 10 Å or more between periodic images, and cutoffs centred on 510 or 570 eV. RPBE has no dispersion, and optB88-vdW is close kin to rev-vdW-DF2, so their agreement shows little.", "thermal_terms": "An ideal gas of rigid rotors with unscaled harmonic vibrations, in one conformer. The entropy of modes under about 100 cm⁻¹ is damped by Grimme's formula. All the methods share these terms, and the spin–orbit shift.", "charges_and_bond_orders": "Intrinsic charges come from the DFT code's own form of intrinsic atomic orbitals, and bond orders are Wiberg–Mayer indices in similar orbitals.", "rates": "A channel with a saddle has transition-state theory's rate, with no tunnelling. One without is a rough ceiling, as no path was calculated: the equilibrium constant, times the rate at which its products would rejoin at every collision of hard spheres 5 Å across. That ceiling and kT/h cap every channel. A barrier to rejoining, a change of spin or the need to line up can make the real rate lower by powers of ten. Each is then slowed to 100 Pa of N2 by Lindemann and Hinshelwood's formula, with strong collisions and harmonic states. They're forward rates alone, and an error of 10 kJ/mol changes one 8-fold at 300 °C. The shared entropies' error can be tenfold too, and isn't in the spread."}, "check_against_measurements": "On 36 measured main-group bond enthalpies (nearly all to H, halogens or alkyls, and none of them to Ga or In), ωB97M-V is off by a mean of 10 kJ/mol (3.1%), and passes the marks that were set beforehand. Those had too few cases like this molecule's fastest channel to check it. Against 5 measured rates of silanes' and aluminium alkyls' eliminations at high pressure, the rates were off by a mean factor of 18.1 in ωB97M-V, 19.8 in PBE0-D3(BJ) and 86.0 in r²SCAN-D4. As free-energy barriers, in ωB97M-V, 8 differences between them of over 0.2 eV (0.68 on average) were 29% off, and 100% had the right sign. So ωB97M-V missed our pass mark (tenfold, with differences under 50% off and 85% right in sign). No transition metal's rate was checked, nor the slowing at low pressure.", "searched": {"starts_of_the_molecule": 14, "channels_ranked_by_the_learned_potential": 2, "saddles_sought": 0, "saddles_that_it_found": 0}, "doubts": ["Some of these results are doubtful; see the notes after them."], "channels": [{"reaction": "N2O → N2 + O", "how": "a covalent bond breaks", "products_less_the_molecule": {"enthalpy_at_298_K_kJ_per_mol": {"ωB97M-V": 162.6, "PBE0-D3(BJ)": 201.0, "r²SCAN-D4": 220.3, "ωB97M(2)": 165.2, "CCSD(T)": 154.2}, "agreement": "They agree on its sign, and span 66 kJ/mol, or 41% of ωB97M-V's.", "the_same_in_plane_waves": {"rev-vdW-DF2": 258.8, "r²SCAN+rVV10": 222.8, "optB88-vdW": 240.3, "RPBE": 228.9}, "spin–orbit_shift_within_those_kJ_per_mol (only degenerate radicals' and atoms' first-order lowering)": -0.9, "PBE0-D3(BJ)_entropy_at_298_K_and_1_bar_J_per_mol_K": 133}, "spin": "Reaching the products' lowest spins needs a change of spin, whose crossing wasn't calculated.", "ceiling_on_the_forward_rate_at_300_°C": {"log10_per_s_in_100_Pa_of_N2": {"ωB97M-V": -5.3, "PBE0-D3(BJ)": -8.5, "r²SCAN-D4": -10.2, "ωB97M(2)": -5.5, "CCSD(T)": -4.6}, "in_ωB97M-V": {"at_high_pressure": {"log10_per_s": 2.3, "Arrhenius_energy_kJ_per_mol": 163, "log10_of_the_prefactor_per_s": 17.1}, "log10_of_the_share_of_10_Pa_of_this_reactant_that_this_step_alone_would_split_at_equilibrium": -1.9}}}], "these_channels_together": {"conditions": "10 Pa of the vapour in 100 Pa of N2. In ωB97M-V at 300 °C the fastest is N2O → N2 + O, which has only a ceiling. It's for single molecules, with no oligomer counted.", "fastest_of_them_at_300_°C": "the same in every method", "log10_of_the_ceiling_on_the_forward_rate_per_s": {"100 °C": {"ωB97M-V": -12.9, "PBE0-D3(BJ)": -18.0, "r²SCAN-D4": -20.6, "ωB97M(2)": -13.2, "CCSD(T)": -11.8}, "200 °C": {"ωB97M-V": -8.2, "PBE0-D3(BJ)": -12.3, "r²SCAN-D4": -14.3, "ωB97M(2)": -8.5, "CCSD(T)": -7.4}, "300 °C": {"ωB97M-V": -5.3, "PBE0-D3(BJ)": -8.5, "r²SCAN-D4": -10.2, "ωB97M(2)": -5.5, "CCSD(T)": -4.6}, "400 °C": {"ωB97M-V": -3.2, "PBE0-D3(BJ)": -5.9, "r²SCAN-D4": -7.3, "ωB97M(2)": -3.4, "CCSD(T)": -2.6}}, "spread_across_methods_in_powers_of_ten": {"100 °C": 8.8, "200 °C": 6.9, "300 °C": 5.6, "400 °C": 4.7}, "°C_at_which_the_ceiling_on_the_forward_rate_reaches_0.01_per_s": {"ωB97M-V": 475, "PBE0-D3(BJ)": 645, "r²SCAN-D4": 725, "ωB97M(2)": 485, "CCSD(T)": 435}, "°C_at_which_N2O → N2 + O_alone_would_split_1%_of_10_Pa_of_its_reactant_at_equilibrium": {"ωB97M-V": 290, "PBE0-D3(BJ)": 425, "r²SCAN-D4": 490, "ωB97M(2)": 300, "CCSD(T)": 260}}, "species": [{"species": "N2O", "spin_in_ωB97M-V": "singlet", "in_PBE0-D3(BJ)": {"bond_lengths_Å": {"N–N": [1.12], "N–O": [1.18]}, "dipole_moment_D": 0.03, "highest_filled_level_eV": -9.84, "orbital_gap_eV": 9.53, "zero_point_energy_kJ_per_mol": 30.2, "entropy_at_298_K_J_per_mol_K": 219, "atoms_Å": "N 0.000 0.000 0.000; N -0.025 -1.069 -0.325; O -0.051 -2.193 -0.666"}}, {"species": "N2", "spin_in_ωB97M-V": "singlet", "in_PBE0-D3(BJ)": {"bond_lengths_Å": {"N–N": [1.09]}, "atoms_Å": "N 0.000 0.000 0.000; N -1.085 0.005 -0.102"}}, {"species": "O", "spin_in_ωB97M-V": "triplet", "other_low_spins'_electronic_energies_over_it_kJ_per_mol": {"broken-symmetry singlet": {"ωB97M-V": 85.8, "PBE0-D3(BJ)": 72.3, "r²SCAN-D4": 61.5, "ωB97M(2)": 87.5}}}], "relaxed_again_in_plane_waves": {"method": "From the same search, relaxed in rev-vdW-DF2 with the spin held, and with vibrations by finite differences. Its entropy is harmonic, at 1 bar, with softer modes raised to 50 cm⁻¹.", "species": [{"species": "N2O", "in_rev-vdW-DF2": {"spin": "singlet", "entropy_at_298_K_J_per_mol_K": 220, "wavenumbers_cm⁻¹_(imaginary_as_negative)": "586 586 1292 2266"}}]}, "notes_on_the_results": {"doubts": ["The fastest channel, N2O → N2 + O, needs a change of spin, so its real rate may be lower by many powers of ten."]}, "run_times": ["search over shapes, conformers and spins, with the learned potential OrbMol-v2, 2 runs (2 to 3 atoms): 8 to 14 s each on 4 vCPUs (AMD EPYC, Intel Xeon).", "rev-vdW-DF2 relaxations and vibrations in plane waves, in the DFT code (3 atoms): 137 s on 8 vCPUs (AMD EPYC).", "single points in four functionals in plane waves, in the DFT code, 4 runs (1 to 3 atoms): 35 to 57 s each on 8 vCPUs (AMD EPYC).", "PBE0-D3(BJ) relaxations and vibrations, in the DFT code, 3 runs (1 to 3 atoms): 7 to 48 s each on 4 vCPUs (AMD EPYC).", "single points in four functionals, with PBE0's charges and bond orders, in the DFT code, 4 runs (1 to 3 atoms): 4 to 9 s each on 4 vCPUs (AMD EPYC).", "survey of the ways to fall apart, with the learned potential OrbMol-v2 (3 atoms): 13 s on 4 vCPUs (AMD EPYC).", "CCSD(T) in a triple-zeta basis, and MP2 in a quadruple-zeta one, in the DFT code, 3 runs (1 to 3 atoms): 3 to 5 s each on 4 vCPUs (AMD EPYC)."]}